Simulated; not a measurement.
{"formula": "TaGe2", "space_group": "P6_222", "property": "Raman spectrum", "method": {"name": "harmonic modes at Γ, from force constants by perturbation theory in r²SCAN", "program": "The DFT code, with our own scripts for the modes and their symmetries", "known_error": "In our tests on 8 metals, half of 23 measured Raman lines were met within 2.1%, but three were 13 to 15% off."}, "notes": ["Only a few kinds of bond are examined in naming a mode's motion, so it may also stretch others.", "The lines' areas aren't calculated.", "The k-points can move a metal's low modes far: in our tests a denser mesh raised one by half in one metal, and made a large imaginary one real in another.", "The values leave out spin–orbit coupling."], "caution": "Some of these results are doubtful; see the notes after them.", "structure": {"cell": {"a": 4.97, "c": 6.744}, "sites": [["Ta", "3c", 0.5, 0, 0], ["Ge", "6i", 0.1636, 0.3272, 0]], "relaxed_in": "r²SCAN", "starting_structure": "a measured one from the Crystallography Open Database"}, "values": {"lines_allowed_by_symmetry": 9, "strongest_line_cm-1": null, "strongest_line_percent_of_area": null, "strongest_line_efficiency_1e-9_per_cm_per_sr": null, "total_efficiency_1e-9_per_cm_per_sr": null, "lines": [{"frequency_cm-1": 119, "symmetry": "E2", "kinetic_energy_and_motion": "Ta 65%, Ge 35%"}, {"frequency_cm-1": 120, "symmetry": "E1", "kinetic_energy_and_motion": "Ta 60%, Ge 40%"}, {"frequency_cm-1": 135, "symmetry": "E1", "kinetic_energy_and_motion": "Ge 69%, Ta 31%"}, {"frequency_cm-1": 165, "symmetry": "E1", "kinetic_energy_and_motion": "Ge 63%, Ta 37%; stretches Ta–Ge"}, {"frequency_cm-1": 179, "symmetry": "E2", "kinetic_energy_and_motion": "Ge 73%, Ta 27%"}, {"frequency_cm-1": 213, "symmetry": "A1", "kinetic_energy_and_motion": "Ge 100%; stretches Ge–Ge and Ta–Ge"}, {"frequency_cm-1": 218, "symmetry": "E2", "kinetic_energy_and_motion": "Ge 97%; stretches Ge–Ge"}, {"frequency_cm-1": 220, "symmetry": "E1", "kinetic_energy_and_motion": "Ge 84%, Ta 16%; stretches Ta–Ge"}, {"frequency_cm-1": 249, "symmetry": "E2", "kinetic_energy_and_motion": "Ge 94%; stretches Ta–Ge"}], "optical_modes_by_where_symmetry_allows_them": {"Raman": "A1 + 4E2", "infrared": "2A2", "Raman and infrared": "4E1", "neither Raman nor infrared": "3B1 + 2B2"}}, "ground_state": {"method": "r²SCAN", "program": "dft", "energy_above_hull_meV_per_atom": 26, "magnetic_order": "none"}, "notes_on_the_results": {"notes": ["In r²SCAN the crystal has no gap, so any laser would be in resonance.", "A separate calculation of its harmonic spectrum, by frozen waves, found no imaginary mode at its own wavevectors."]}, "run_times": {"this_property": ["r²SCAN DFPT Γ-point phonons with their ground state (9 atoms, 800 k-points): 8.2 min on 16 vCPUs (AMD EPYC)."]}}